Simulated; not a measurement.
{"property": "energy of a planar fault", "host": "BeTe", "host_structure": "zinc-blende", "fault": "antiphase boundary on (1 1 0)", "series": ["The antiphase boundary on (1 1 0) in zinc-blende crystals", "Planar faults in zinc-blende BeTe"], "definition": "The energy is the excess over the perfect crystal, for each unit of the fault's area. The two elements change places across the boundary, so that as built like atoms bond, as many of each.", "method": "r²SCAN, with plane waves and PAW, in a periodic cell of 60 atoms with no vacuum, and two boundaries in its 60 Å. The learned potential PET-MAD relaxed 4 shaken starts, and 4 in cells doubled in the plane. r²SCAN relaxed the ideal structure, the potential's lowest and a shake of the best, with the atoms and the cell's third vector free. No atom was added or removed. The plane waves faded out smoothly about a cutoff of 300 eV, with Gaussian smearing of 0.01 eV, and energies are taken to zero width. It was relaxed on 7×5×1 k-points, and its energy is on 12×8×1. The DFT code's search for lower electronic states ran on each final structure, and included magnetic ones. HSE06, PBEsol and LDA repeated it as single points on r²SCAN's structures, at 300, 300 and 300 eV. The structures were scaled by 0.991 for PBEsol and 0.982 for LDA, which brings the pure host to that functional's own volume. HSE06 took the coarser mesh, and its energies add r²SCAN's change from that to the finer one. TASK gave band edges alone. There is no spin–orbit coupling, and no vibration or temperature. Neighbours are listed out to 2.99 Å, or to 1.22 times the nearest one's distance if that is more.", "known_errors": "Boundaries of this sort haven't been checked against measurements. Cells half as long again moved 14 faults' energies by 1.2 mJ/m² (0.5%) on average, and at most by 9 (2.5%). A search with about three times the starts changed none of 19 boundaries drawn at random.", "fault_energy_mJ_per_m2": {"r2SCAN": 1906, "HSE06": 1918, "PBEsol": 1788, "LDA": 1853}, "agreement": "The methods agree on the sign. They span 130, or 7% of their mean size.", "band_edges": {"about": "These are one-electron levels of the repeated cell, with no exciton. Each shift is from the perfect crystal's edge, aligned by the atoms' potentials midway between faults, and a narrowing over the gap means that the bands overlap. r²SCAN looked for the edges at the crystal's valleys and along lines of the plane's zone, and the other functionals took its best k-points, which are in the cell's first two reciprocal vectors. A share is a level's within 4 Å of a fault's middle, where 27% of the atoms lie. A level that the fault binds weakly or repels depends on the faults' spacing. A shift away from the gap comes from the repetition, and a lone fault has none. Against 12 measured falls of an exciton's energy at stacking faults, HSE06's narrowing had a median error of 23% (0.03 eV). It was within 15% for six of seven faults in 4H-SiC and 78% too large for the (4,1) fault, and 31 to 52% too small in GaN, ZnO and GaAs. Other boundaries' levels weren't checked. Cells half as long again moved five narrowings by 0.02 eV (14%) on average, and more than doubled 3C-SiC's, which is polar.", "HSE06": {"perfect_gap_eV": 2.69, "narrowing_eV": 2.191, "last_filled_level": {"shift_eV": 1.128, "share_near_a_fault": 0.79, "k_in_the_plane": [0.0, 0.0]}, "first_empty_level": {"shift_eV": -1.064, "share_near_a_fault": 0.92, "k_in_the_plane": [0.5, 0.0]}}, "r2SCAN": {"perfect_gap_eV": 2.376, "narrowing_eV": 2.302, "last_filled_level": {"shift_eV": 1.157, "share_near_a_fault": 0.79, "k_in_the_plane": [0.0, 0.0]}, "first_empty_level": {"shift_eV": -1.145, "share_near_a_fault": 0.92, "k_in_the_plane": [0.5, 0.0]}}, "TASK": {"perfect_gap_eV": 3.165, "narrowing_eV": 3.005, "last_filled_level": {"shift_eV": 1.4, "share_near_a_fault": 0.82, "k_in_the_plane": [0.0, 0.0]}, "first_empty_level": {"shift_eV": -1.605, "share_near_a_fault": 0.94, "k_in_the_plane": [0.5, 0.0]}}, "agreement_on_the_narrowing": "The methods agree on the sign. They span 0.814, or 33% of their mean size."}, "at_the_fault_r2SCAN": {"energy_for_each_cell_of_the_plane_meV": 2693.1, "area_of_that_cell_ang2": 22.64, "on_the_coarser_mesh_mJ_per_m2": 1906, "expansion_along_the_normal_ang": 0.026, "nearest_inequivalent_atoms": [{"element": "Be", "height_ang": -5.01, "neighbours_ang": "1 Te at 2.440, 3 Te at 2.451"}, {"element": "Te", "height_ang": -5.01, "neighbours_ang": "3 Be at 2.453, 1 Be at 2.460"}, {"element": "Be", "height_ang": -3.03, "neighbours_ang": "2 Te at 2.435, 1 Te at 2.448, 1 Te at 2.460"}, {"element": "Te", "height_ang": -3.01, "neighbours_ang": "2 Be at 2.435, 1 Be at 2.440, 1 Be at 2.480"}, {"element": "Te", "height_ang": -1.16, "neighbours_ang": "1 Be at 2.448, 2 Be at 2.480, 1 Te at 2.830"}, {"element": "Be", "height_ang": -0.87, "neighbours_ang": "1 Be at 2.100, 3 Te at 2.480"}]}, "starts_on_the_coarser_mesh_r2SCAN": [{"start": "the ideal structure", "atoms": 60, "energy_mJ_per_m2": 1906, "sideways_move_from_the_ideal_ang": 0.08, "ended": "as the one given"}, {"start": "the potential's lowest", "atoms": 60, "energy_mJ_per_m2": 1906, "sideways_move_from_the_ideal_ang": 0.09}, {"start": "a shake of the best", "atoms": 60, "energy_mJ_per_m2": 1906, "sideways_move_from_the_ideal_ang": 0.09}], "perfect_crystal_r2SCAN": {"space_group": "F-43m (216)", "unstrained_cell_to_which_the_indices_refer": {"a_ang": 5.658, "b_ang": 5.658, "c_ang": 5.658, "alpha": 90.0, "beta": 90.0, "gamma": 90.0}, "bulk_modulus_at_fixed_shape_and_sites_GPa": 59, "unstrained_gap_eV": 2.38, "atoms": [{"element": "Be", "neighbours_ang": "4 Te at 2.450", "bader_charge_e": 1.56}, {"element": "Te", "neighbours_ang": "4 Be at 2.450", "bader_charge_e": -1.56}]}, "structure_r2SCAN": {"space_group": "Pmma (51)", "cell_ang": [[4.001, 0.0, 0.0], [0.0, 5.658, 0.0], [0.0, 0.0, 60.067]], "atoms_ang": ["Be 2.000 2.869 0.973", "Te 0.000 4.284 0.973", "Be 0.000 0.041 2.974", "Te 2.000 1.455 2.973", "Be 2.000 2.869 4.973", "Te 0.000 4.283 4.975", "Be 0.000 0.044 6.974", "Te 2.000 1.456 6.973", "Be 2.000 2.864 8.979", "Te 0.000 4.282 8.978", "Be 0.000 0.077 10.962", "Te 2.000 1.465 10.978", "Be 2.000 2.713 13.121", "Te 0.000 4.148 12.825", "Te 0.000 0.096 15.154", "Be 2.000 1.531 14.857", "Te 2.000 2.778 17.001", "Be 0.000 4.167 17.017", "Te 0.000 -0.038 19.001", "Be 2.000 1.380 19.000", "Te 2.000 2.788 21.006", "Be 0.000 4.199 21.004", "Te 0.000 -0.040 23.003", "Be 2.000 1.375 23.006", "Te 2.000 2.788 25.006", "Be 0.000 4.203 25.005", "Te 0.000 -0.040 27.006", "Be 2.000 1.374 27.006", "Te 2.000 2.788 29.006", "Be 0.000 4.203 29.006", "Te 0.000 -0.040 31.007", "Be 2.000 1.374 31.006", "Te 2.000 2.788 33.006", "Be 0.000 4.203 33.008", "Te 0.000 -0.040 35.009", "Be 2.000 1.375 35.007", "Te 2.000 2.788 37.006", "Be 0.000 4.199 37.008", "Te 0.000 -0.038 39.011", "Be 2.000 1.380 39.012", "Te 2.000 2.778 41.011", "Be 0.000 4.167 40.995", "Te 0.000 0.096 42.858", "Be 2.000 1.531 43.155", "Be 2.000 2.713 44.891", "Te 0.000 4.148 45.187", "Be 0.000 0.077 47.050", "Te 2.000 1.465 47.034", "Be 2.000 2.864 49.034", "Te 0.000 4.282 49.035", "Be 0.000 0.044 51.038", "Te 2.000 1.456 51.039", "Be 2.000 2.869 53.039", "Te 0.000 4.283 53.037", "Be 0.000 0.041 55.038", "Te 2.000 1.455 55.039", "Be 2.000 2.869 57.039", "Te 0.000 4.284 57.039", "Be 0.000 0.041 59.040", "Te 2.000 1.455 59.040"]}, "notes_on_the_results": {"doubts": ["This boundary is only metastable. In the neutral, unstrained crystal its r²SCAN energy exceeds that of two free faces on its plane."]}, "run_times": ["r²SCAN relaxation of the perfect crystal, in the DFT code (2 atoms): 7 s on 8 vCPUs (AMD EPYC).", "a search of a boundary's structures on the learned potential PET-MAD (60 atoms): 52 s on 16 vCPUs (Intel Xeon).", "r²SCAN relaxation of a fault, with single points of it and of the perfect crystal, in the DFT code (60 atoms): 1,423 s on 16 vCPUs (AMD EPYC 9755).", "HSE06 single points on r²SCAN's structures, in the DFT code (60 atoms): 702 s on 16 vCPUs (Intel Xeon 6975P-C).", "PBEsol search for the perfect crystal's volume, in the DFT code (2 atoms): 5 s on 8 vCPUs (AMD EPYC).", "PBEsol single points on r²SCAN's structures, in the DFT code (60 atoms): 350 s on 16 vCPUs (Intel Xeon 6975P-C).", "LDA search for the perfect crystal's volume, in the DFT code (2 atoms): 4 s on 8 vCPUs (AMD EPYC).", "LDA single points on r²SCAN's structures, in the DFT code (60 atoms): 249 s on 16 vCPUs (Intel Xeon 6975P-C).", "TASK single points on r²SCAN's structures, in the DFT code (60 atoms): 469 s on 16 vCPUs (Intel Xeon 6975P-C)."]}